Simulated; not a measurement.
{"formula": "YNi2Ga2", "space_group": "I4/mmm", "property": "relaxed structure and formation energy", "method": {"name": "r²SCAN", "program": "dft", "known_error": "On magnetic metals in our tests, it missed measured formation enthalpies by 0.08 eV per atom and volumes by 2% on average. Its competing phases and elements may have used any of our builds. Put on one zero, their energies agreed within 0.13 meV per atom in nine of ten, but about one magnetic run in fifty ended in another state."}, "notes": ["A learned potential took the relaxation's first steps, and DFT finished it. No distortion of lower symmetry was looked for, except any that an order of spins or orbitals brings, so the crystal may be unstable against one.", "The hull is built from a list of measured and predicted phases of these elements, in the same method. Most of those were relaxed by a learned potential and then loosely by DFT, which in a few left the potential's cell as it was.", "In our tests the cohesive energies of 22 transition metals missed by 0.4 eV per atom on average, and a compound carries its elements' errors in proportion.", "The states at the Fermi level are averaged over about 0.1 eV.", "The formation energy is relative to hcp Y (ferromagnetic in r²SCAN, unlike the real metal; the moments lower that metal by about 40 meV per Y atom), ferromagnetic fcc Ni and α-Ga."], "caution": "Some of these results are doubtful; see the notes after them.", "structure": {"cell": {"a": 4.013, "c": 10.016}, "sites": [["Y", "2a", 0, 0, 0], ["Ni", "4d", 0, 0.5, 0.25], ["Ga", "4e", 0, 0, 0.3728]], "relaxed_in": "r²SCAN", "before_relaxation": {"source": "a calculated one from the Open Quantum Materials Database", "space_group": "I4/mmm", "cell": {"a": 4.032, "c": 10.178}, "sites": [["Y", "2a", 0, 0, 0], ["Ni", "4d", 0, 0.5, 0.25], ["Ga", "4e", 0, 0, 0.3733]]}}, "values": {"formation_energy_eV_per_atom": -0.584, "energy_above_hull_meV_per_atom": 39, "cohesive_energy_eV_per_atom": 4.41, "band_gap_eV": 0.0, "states_at_fermi_level_per_eV_per_atom": 0.54, "unenhanced_sommerfeld_coefficient_mJ_per_K2_per_mol_of_atoms": 1.28, "density_g_per_cm3": 7.12, "volume_Å3_per_atom": 16.13, "magnetic_order": "antiferromagnetic", "kind_of_order_is_decided_in_this_method": false, "net_moment_μB_per_formula_unit": 0.0, "dimensions_of_bonding": 3, "is_polar": false, "nearest_neighbours_Å": {"Ni–Ga": 2.35, "Y–Ga": 3.11}, "neighbours": {"Y": "8 Ga at 3.11 Å and 8 Ni at 3.21 Å", "Ni": "4 Ga at 2.35 Å, 4 Ni at 2.84 Å and 4 Y at 3.21 Å [distorted cuboctahedron]", "Ga": "4 Ni at 2.35 Å, 1 Ga at 2.55 Å and 4 Y at 3.11 Å"}, "lowest_mixture_of_other_formulas": [{"formula": "YNi3Ga2", "space_group": "P-62m", "share_of_atoms": 0.6, "formation_energy_eV_per_atom": -0.566, "structure_is_by_analogy": true}, {"formula": "YNiGa2", "space_group": "Cmmm", "share_of_atoms": 0.4, "formation_energy_eV_per_atom": -0.708, "structure_is_by_analogy": true}], "energy_above_that_mixture_meV_per_atom": 39}, "notes_on_the_results": {"notes": ["Another structure of this formula, one from OQMD in space group P4/nmm, lies 16 meV per atom below the crystal. That structure has a formation energy of −0.601 eV per atom and 16.0 Å³ per atom, and is listed with 10 atoms in its primitive cell. On its own mesh of k-points, that structure's gap is zero in r²SCAN.", "The YNi₃Ga₂ in the mixture lies 14 meV per atom below a measured form, which is in space group P6/mmm (COD 1523637).", "The YNiGa₂ in the mixture lies 14 meV per atom below a measured form, which is in space group Cmcm (COD 1523101).", "The magnetic order is undecided, since the lowest states are too close to rank with confidence. DFT often gives a metal weak moments that the real one lacks, so this one's may not be real."]}, "run_times": {"relaxation_and_ground_state": ["The learned potential PET-OMat, first guess at the structure, which DFT may not use (5 atoms): 9 s on 4 vCPUs (AMD EPYC).", "r²SCAN single point, 12 runs: from 7 s (5 atoms, 128 k-points, spin-polarised) to 42 s (10 atoms, 200 k-points, spin-polarised, light settings) on 4 vCPUs (Intel Xeon), summing to 3.9 min.", "r²SCAN single point, 4 runs (spin-polarised): from 13 s (10 atoms, 288 k-points, light settings) to 21 s (20 atoms, 108 k-points, light settings) on 16 vCPUs (Intel Xeon), summing to 67 s.", "r²SCAN relaxation (5 atoms, 512 k-points, spin-polarised, 6 steps): 22 s on 4 vCPUs (Intel Xeon).", "r²SCAN relaxation (10 atoms, 576 k-points, spin-polarised, 5 steps): 22 s on 16 vCPUs (AMD EPYC).", "r²SCAN single point (10 atoms, 200 k-points, spin-polarised, light settings): 40 s on 4 vCPUs (Intel Xeon).", "r²SCAN single point with band energies (10 atoms, 576 k-points, bands at 148 k-points, spin-polarised): 21 s on 16 vCPUs (AMD EPYC).", "Together these used 50 vCPU-minutes."]}}